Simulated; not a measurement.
{"formula": "Zr2Ti3Ge4", "space_group": "P2_1/c", "property": "Bader charges", "method": {"name": "r²SCAN, with Bader's analysis of the density", "program": "our DFT code", "known_error": "In our tests on over 100 crystals, our DFT code's and VASP's mean charges of an element differed by 0.01 e in the median, and by about 0.3 e at most, in perchlorates, where our DFT code's match a calculation with all the electrons."}, "notes": ["Sites are numbered by element in the order of the structure's list, and are given only where an element's atoms differ by 0.05 e or more.", "A Bader charge is not an oxidation state: in a salt it's usually smaller, and in an alloy it also counts how the atoms share the space.", "Our own script averages the atoms' charges, and gives any maximum of the density on a bond between two like atoms of a non-metal or metalloid to those atoms.", "Electrons between the atoms, as in an electride, count as an atom's unless the density has a maximum there."], "values": {"mean_charges_e": {"Zr": 1.38, "Ti": 1.19, "Ge": -1.59}, "charges_of_unlike_sites_e": {"Ti1": 1.15, "Ti2": 1.22}, "mean_basin_volumes_Å3": {"Zr": 15.4, "Ti": 11.1, "Ge": 22.3}}, "structure": {"cell": {"a": 6.944, "b": 6.932, "c": 6.779, "beta": 109.82}, "sites": [["Zr", "4e", 0.3108, 0.1724, 0.4412], ["Ti", "2a", 0, 0, 0], ["Ti", "4e", 0.2494, 0.6729, 0.2548], ["Ge", "4e", 0.0067, 0.1319, 0.6358], ["Ge", "4e", 0.4189, 0.5386, 0.6505]], "relaxed_in": "r²SCAN", "starting_structure": "a calculated one from the Alexandria database"}, "ground_state": {"method": "r²SCAN", "program": "our DFT code", "energy_above_hull_meV_per_atom": 0, "magnetic_order": "none"}, "run_times": {"this_property": ["Our DFT code, r²SCAN single point with Bader charges (18 atoms, 280 k-points): 35 s on 16 vCPUs (AMD EPYC)."]}}